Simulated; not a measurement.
{"what": "The passage of one Na atom through graphene with a single C vacancy, at 6% biaxial tension.", "series": ["Metals through graphene with a single C vacancy, at 6% biaxial tension (the metal changes)", "Na through graphene with a single C vacancy, under biaxial tension (the strain changes)"], "method": "Plane-wave PAW DFT in our DFT code, with a smooth cutoff about 390 eV, Gaussian smearing of 0.05 eV, a dipole correction and a search for lower electronic states at each minimum and top. Structures, and every value that names no other method, are from r²SCAN+rVV10 on a shifted 2×2 k-mesh, at its own lattice constant. The values of HSE06+rVV10, rev-vdW-DF2, RPBE are single points at those structures, and not their own minima or saddles. HSE06's rVV10 has our DFT code's own fitted damping. RPBE has no dispersion. Each value under energies includes the change that r²SCAN+rVV10 gave on a shifted 4×4 k-mesh. The periodic cell is neutral, with one guest, and the sheet free-standing, with no substrate, metal film or field. Energies are static, with no zero-point or thermal terms, and with collinear spin and no spin–orbit coupling.", "search": "The learned potential PET-MAD-S 1.6 proposed the structures: it dropped the atom on up to ten spots of each face (or of one, where they're alike) and put it at 16 random places in the sheet, all within 2.3 Å of the defect's middle, and relaxed 7 ways through, of which 2 had their minima relaxed in DFT. The minima and tops given here were then relaxed in r²SCAN+rVV10, with every atom free and the cell fixed, the tops by a climbing elastic band. The atom was also dropped into the widest channel in r²SCAN+rVV10 itself. The path is the lowest over all those hops, which may be joined through copies by symmetry. Hops that looked far lower than the highest weren't climbed. No path was tried on which the atom stays behind in place of one of the sheet's, so a lower route may exist.", "lab_check": "The barriers are unchecked, as we found no measured one for a metal's passage through a known opening. Against related measurements, mostly on supported sheets or bulk crystals, r²SCAN+rVV10 missed two of our marks. Taking a top under the free atom's energy plus 0.3 eV as passable, it gave 4 of 5 reported outcomes (3 of them inferred with DFT's help), but not the only one that was blocked, Au at bilayer silica. For K on graphene it gave a binding 46% (0.46 eV) stronger, and a height just over 7% lower, than those on graphite, against marks of 25% and 7%. It met our marks on 6 bond lengths in graphene's holes (1.2% off on average; 4 are EXAFS fits of N-doped carbon powders) and on adatoms' sites and magnetism (5 of 6 right, but not Co's site).", "known_errors": "The search can miss a lower path or minimum. A second one, with other random starts and twice the effort, moved 5 of 58 random cases' barriers by over 0.1 eV: one down by 0.4 eV (53%), and four up by 8 to 14%. Another learned potential led DFT to a barrier over 0.1 eV lower in 2 of 27 (by 4 to 5%), and to such a deeper minimum in 1 of 28 (by 7% of its binding). Cells about twice as large moved 10 barriers by 0.05 eV on average (1.5% of their mean, but 45% of the smallest), and their binding energies by up to 7%, though the cases that depend most on the k-mesh weren't among them. In 4 cases VASP, on the same structures, differed by up to 0.02 eV in the barrier (at most 8%) and up to 0.13 eV in the binding energy (29% of that one).", "definitions": "A minimum counts if the guest has pulled none of the sheet's atoms from its place and lies within 3.1 Å of the defect's axis, or else only where no other was found. A landing is the lowest such one that an atom dropped from that side relaxed into, which can lie within the sheet, or at which the proposed paths stopped at over 0.5 Å from the middle on that side, if the way from there has the same top. A barrier is the path's top over that landing, so it leaves out the energy to get away again afterwards. The binding energy is the free atom's and the empty sheet's, less that of the deepest minimum that counts, which needn't lie on the path. A height is over the sheet's middle plane, as that lies about the atom. The solid metal is bcc Na.", "doubts": ["Some of these results are doubtful; see the notes after them."], "empty_sheet": {"cell": "C71", "unstrained_lattice_constant_A": 2.455, "faces_are_alike": true, "widest_straight_channel_radius_to_the_nuclei_A": 1.75, "buckling_A": 0.0, "cell_moment_muB": {"r²SCAN+rVV10": 2.0, "HSE06+rVV10": 2.0, "rev-vdW-DF2": 2.0, "RPBE": 2.0}, "work_function_of_the_upper_face_eV": 4.76, "about": "This is the lowest form that was found from starts near the plain cut. One whose atoms have hopped to other sites could be lower.", "largest_move_as_the_opening_relaxed_A": 0.28}, "free_atom_moment_muB": {"r²SCAN+rVV10": 1.0, "HSE06+rVV10": 1.0, "rev-vdW-DF2": 1.0, "RPBE": 1.0}, "outcome": "In r²SCAN+rVV10 the cell's moment is 3 μB at the upper landing and 1 at the top, so the barrier assumes that the spin changes freely on the way.", "energies": {"barrier_from_above_eV": {"r²SCAN+rVV10": 3.06, "HSE06+rVV10": 3.03, "rev-vdW-DF2": 3.22, "RPBE": 3.4}, "binding_energy_eV": {"r²SCAN+rVV10": 2.59, "HSE06+rVV10": 2.62, "rev-vdW-DF2": 2.54, "RPBE": 2.23}, "top_over_the_free_atom_eV": {"r²SCAN+rVV10": 0.47, "HSE06+rVV10": 0.41, "rev-vdW-DF2": 0.69, "RPBE": 1.17}, "deepest_minimum_over_the_solid_metal_eV": {"r²SCAN+rVV10": -1.46}, "top_over_the_solid_metal_eV": {"r²SCAN+rVV10": 1.6}, "deepest_minimum_over_an_adatom_on_the_perfect_sheet_eV": {"r²SCAN+rVV10": -1.1, "HSE06+rVV10": -1.26, "rev-vdW-DF2": -1.28, "RPBE": -1.23}, "top_over_an_adatom_on_the_perfect_sheet_eV": {"r²SCAN+rVV10": 1.97, "HSE06+rVV10": 1.77, "rev-vdW-DF2": 1.95, "RPBE": 2.18}}, "agreement": {"barrier_from_above": "The 4 functionals span 0.37 eV (12% of r²SCAN+rVV10's value), and agree on the sign.", "binding_energy": "The 4 functionals span 0.39 eV (15% of r²SCAN+rVV10's value), and agree on the sign.", "top_over_the_free_atom": "The 4 functionals span 0.76 eV (162% of r²SCAN+rVV10's value), and agree on the sign."}, "rates": {"about": "log₁₀ of the passages a second of an atom at the upper landing, by Arrhenius's law with an assumed, and not calculated, attempt frequency of 10¹³ per second. It leaves out getting away on the far side, and the atom's leaving by easier ways.", "at_100_C": {"r²SCAN+rVV10": -28.3, "HSE06+rVV10": -27.9, "rev-vdW-DF2": -30.5, "RPBE": -32.9, "spread_in_decades": 5.0}, "at_400_C": {"r²SCAN+rVV10": -9.9, "HSE06+rVV10": -9.7, "rev-vdW-DF2": -11.1, "RPBE": -12.5, "spread_in_decades": 2.8}}, "landing_from_above": {"height_A": 1.78, "nearest_neighbours_A": {"C": [2.47, 2.47, 2.47]}, "guest_hirshfeld_moment_muB": 0.05, "guest_bader_charge_e": 0.88, "largest_move_of_a_sheet_atom_A": 0.06, "cell_moment_muB": {"r²SCAN+rVV10": 3.0, "HSE06+rVV10": 3.0, "rev-vdW-DF2": 3.0, "RPBE": 3.0}, "work_function_of_the_upper_face_eV": 4.06}, "top_of_the_path": {"height_A": 0.02, "nearest_neighbours_A": {"C": [2.01, 2.01, 2.01]}, "guest_hirshfeld_moment_muB": 0.09, "guest_bader_charge_e": 0.81, "largest_move_of_a_sheet_atom_A": 0.26, "cell_moment_muB": {"r²SCAN+rVV10": 1.0, "HSE06+rVV10": 1.0, "rev-vdW-DF2": 1.0, "RPBE": 1.0}, "work_function_of_the_upper_face_eV": 4.51, "energy_of_bending_the_sheet_alone_eV": 1.13}, "path": {"about": "From above to below, in r²SCAN+rVV10, without the finer mesh. Energies count from the landing from above, and the images' include the smearing's entropy.", "steps": [{"minimum_eV": 0.0, "height_A": 1.78, "nearest_neighbours_A": {"C": [2.47, 2.47, 2.47]}}, {"hop": "climbed", "top_eV": 3.05, "images_height_A": [1.78, 1.36, 0.7, 0.02, -0.69, -1.4, -1.78], "images_eV": [0.0, 0.36, 2.04, 3.24, 2.0, 0.31, 0.0], "images_cell_moment_muB": [3.0, 3.0, 3.0, 3.0, 3.0, 3.0, 3.0]}, {"minimum_eV": 0.0, "height_A": -1.78, "nearest_neighbours_A": {"C": [2.47, 2.47, 2.47]}}], "crosses_this_far_from_the_axis_A": 0.0, "higher_paths_tops_eV": [4.01]}, "structures": {"about": "Cartesian positions in Å, from r²SCAN+rVV10, of the guest and of 24 of the sheet's atoms about its way.", "cell": [[15.612, 0.0, 0.0], [-7.806, 13.521, 0.0], [0.0, 0.0, 14.0]], "empty": ["C 1.52 -0.88 0.00", "C -1.30 2.32 0.00", "C 0.02 1.78 0.00", "C -1.31 3.82 0.00", "C 1.34 -2.29 0.00", "C 2.64 -3.04 0.00", "C 2.65 -0.02 0.00", "C 3.95 -0.77 0.00", "C 1.32 2.34 0.00", "C 2.62 1.53 0.00", "C 0.00 4.55 0.00", "C 1.32 3.83 0.00", "C 3.93 -2.27 0.00", "C 3.90 2.26 0.00", "C -3.96 -0.77 0.00", "C -3.94 -2.28 0.00", "C -2.65 -3.06 0.00", "C -2.66 -0.03 0.00", "C -1.53 -0.91 0.00", "C -3.90 2.25 0.00", "C -2.61 1.51 0.00", "C 0.00 -4.51 0.00", "C -1.36 -2.31 0.00", "C -0.01 -3.04 0.00"], "landing_from_above": ["Na 0.00 0.01 1.79", "C 1.50 -0.87 0.03", "C -1.30 2.33 -0.01", "C 0.00 1.73 0.01", "C -1.32 3.82 -0.01", "C 1.36 -2.29 0.01", "C 2.65 -3.05 0.01", "C 2.67 -0.03 0.00", "C 3.96 -0.77 0.00", "C 1.30 2.33 -0.01", "C 2.62 1.51 0.00", "C 0.00 4.55 -0.01", "C 1.32 3.82 -0.01", "C 3.94 -2.27 0.01", "C 3.90 2.25 -0.01", "C -3.96 -0.77 -0.01", "C -3.94 -2.27 0.00", "C -2.65 -3.05 0.00", "C -2.67 -0.04 0.00", "C -1.50 -0.87 0.02", "C -3.90 2.25 -0.01", "C -2.62 1.51 -0.01", "C 0.00 -4.51 0.01", "C -1.36 -2.29 0.01", "C 0.00 -3.03 0.01"], "top_of_the_path": ["Na 0.00 0.00 0.04", "C 1.74 -1.00 0.06", "C -1.34 2.40 0.01", "C 0.00 2.01 0.06", "C -1.34 3.88 0.00", "C 1.41 -2.36 0.01", "C 2.69 -3.10 0.00", "C 2.75 -0.04 0.01", "C 4.03 -0.78 0.00", "C 1.34 2.40 0.01", "C 2.65 1.53 0.01", "C 0.00 4.59 0.00", "C 1.34 3.88 0.00", "C 3.98 -2.29 0.00", "C 3.92 2.26 0.00", "C -4.03 -0.78 0.00", "C -3.98 -2.30 0.00", "C -2.69 -3.10 0.00", "C -2.75 -0.04 0.01", "C -1.74 -1.00 0.06", "C -3.92 2.26 0.00", "C -2.65 1.53 0.01", "C 0.00 -4.53 0.00", "C -1.41 -2.36 0.01", "C 0.00 -3.06 0.01"]}, "notes_on_the_results": {"doubts": ["At the top an electronic state lies 0.18 eV under the one that the band followed. Its energy is given, though the structure isn't that state's own saddle."]}, "run_times": ["relaxation with r²SCAN+rVV10 in our DFT code (2 atoms): 4 s on 8 vCPUs (AMD EPYC).", "starting structures, relaxed by the learned potential PET-MAD-S 1.6 (71 atoms): 57 s on 4 vCPUs (AMD EPYC).", "r²SCAN+rVV10 relaxations in our DFT code, with searches for lower electronic states, 18 runs (71 to 72 atoms): 136 to 431 s each on 16 vCPUs (AMD EPYC, Intel Xeon).", "a search for resting places and paths, by the learned potential PET-MAD-S 1.6 (72 atoms): 700 s on 8 vCPUs (AMD EPYC).", "r²SCAN+rVV10 climbing elastic band in our DFT code, with a search for lower electronic states at its top, 4 runs (72 atoms): 506 to 1,798 s each on 16 vCPUs (AMD EPYC, AMD EPYC 9755, Intel Xeon).", "single points in our DFT code, with searches for lower electronic states, by r²SCAN+rVV10, rev-vdW-DF2, RPBE, 4 runs (1 to 72 atoms): 38 to 1,054 s each on 16 vCPUs (AMD EPYC, Intel Xeon).", "HSE06+rVV10 single point in our DFT code, started from r²SCAN+rVV10's, with searches for lower electronic states, 2 runs (72 atoms): 38 to 48 s each on one H100.", "single points in our DFT code, with searches for lower electronic states, by r²SCAN+rVV10 (71 atoms): 73 s on 16 vCPUs (AMD EPYC).", "HSE06+rVV10 single point in our DFT code, started from r²SCAN+rVV10's, with searches for lower electronic states, 2 runs (1 to 71 atoms): 14 to 25 s each on one H200.", "r²SCAN+rVV10 relaxation of the solid metal in our DFT code (1 atoms): 13 s on 8 vCPUs (AMD EPYC)."]}